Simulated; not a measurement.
{"formula": "NiMn5O4(BO3)2", "space_group": "Pmc2_1", "property": "magnetic ground state among collinear orders", "method": {"name": "r²SCAN+U (U = 2.4 eV on Ni and 1.7 eV on Mn)", "program": "dft", "known_error": "On oxides and halides with a U in our tests, it told rightly whether a magnet has a net moment or is an antiferromagnet in 158 of 184, missed measured ordered moments by 0.3 μB on average, and gave an order to 10 of 11 that really have none. Its competing phases and elements may have used any of our builds. Put on one zero, their energies agreed within 0.13 meV per atom in nine of ten, but about one magnetic run in fifty ended in another state."}, "notes": ["The moments are spins alone, and a site's is that within a sphere whose radius is about 0.4 of its atom's shortest bond.", "A label such as Mn1 counts that element's sites, in the structure's order.", "In our tests on oxides, the gap in r²SCAN with a U missed measured ones by 0.5 eV on average, and was about as often too wide as too narrow."], "caution": "Some of these results are doubtful; see the notes after them.", "structure": {"cell": {"a": 3.023, "b": 9.395, "c": 12.841}, "sites": [["Ni", "2a", 0, 0.2521, 0], ["Mn", "2a", 0, 0.2424, 0.4466], ["Mn", "2a", 0, 0.2526, 0.7217], ["Mn", "2b", 0.5, 0.0038, 0.6044], ["Mn", "2b", 0.5, 0.2539, 0.2214], ["Mn", "2b", 0.5, 0.4894, 0.8434], ["B", "2b", 0.5, 0.0307, 0.8606], ["B", "2b", 0.5, 0.4781, 0.5824], ["O", "2a", 0, 0.1305, 0.5824], ["O", "2a", 0, 0.1329, 0.1393], ["O", "2a", 0, 0.3623, 0.8674], ["O", "2a", 0, 0.3732, 0.3038], ["O", "2b", 0.5, 0.1007, 0.767], ["O", "2b", 0.5, 0.1068, 0.9536], ["O", "2b", 0.5, 0.1173, 0.3621], ["O", "2b", 0.5, 0.3735, 0.0773], ["O", "2b", 0.5, 0.4005, 0.4912], ["O", "2b", 0.5, 0.4085, 0.6766]], "relaxed_in": "r²SCAN+U (U = 2.4 eV on Ni and 1.7 eV on Mn)", "starting_structure": "a calculated one from the Materials Project"}, "values": {"magnetic_order": "antiferromagnetic", "kind_of_order_is_decided_in_this_method": false, "net_moment_μB_per_formula_unit": 0.0, "site_moments_μB": {"Ni": [1.69, -1.69], "Mn1": [4.1, -4.1], "Mn2": [4.18, -4.18], "Mn3": [3.49, -3.49], "Mn4": [4.16, -4.16], "Mn5": [3.53, -3.53], "O2": [0.05, -0.05], "O3": [0.05, -0.05], "O4": [0.04, -0.04], "O5": [0.08, -0.08], "O6": [0.09, -0.09], "O7": [0.06, -0.06], "O8": [0.07, -0.07], "O9": [0.08, -0.08], "O10": [0.08, -0.08]}, "list_of_orders": [{"order": "Mn opposed to Ni (spins opposed in none of the Ni–Ni pairs at 3.03 Å, none of the Mn2–Mn5 pairs at 3.11 Å, all of the Mn3–Ni pairs at 3.14 Å, none of the Mn2–Mn3 pairs at 3.16 Å, all of the Mn5–Ni pairs at 3.38 Å, none of the Mn3–Mn4 pairs at 4.15 Å and none of the Mn4–Mn5 pairs at 4.18 Å)", "energy_meV_per_magnetic_atom": -9.6}, {"order": "spins opposed in none of the Ni–Ni pairs at 3.03 Å, none of the Mn2–Mn5 pairs at 3.11 Å, none of the Mn3–Ni pairs at 3.14 Å, all of the Mn2–Mn3 pairs at 3.16 Å, all of the Mn5–Ni pairs at 3.38 Å, none of the Mn3–Mn4 pairs at 4.15 Å and none of the Mn4–Mn5 pairs at 4.18 Å", "energy_meV_per_magnetic_atom": -9.5}, {"order": "spins opposed in none of the Ni–Ni pairs at 3.03 Å, none of the Mn2–Mn5 pairs at 3.11 Å, all of the Mn3–Ni pairs at 3.14 Å, all of the Mn2–Mn3 pairs at 3.16 Å, all of the Mn5–Ni pairs at 3.38 Å, none of the Mn3–Mn4 pairs at 4.15 Å and none of the Mn4–Mn5 pairs at 4.18 Å", "energy_meV_per_magnetic_atom": -8.4}, {"order": "the ground state's order (spins opposed in none of the Ni–Ni pairs at 3.03 Å, none of the Mn2–Mn5 pairs at 3.11 Å, none of the Mn3–Ni pairs at 3.14 Å, none of the Mn2–Mn3 pairs at 3.16 Å, all of the Mn5–Ni pairs at 3.38 Å, none of the Mn3–Mn4 pairs at 4.15 Å and none of the Mn4–Mn5 pairs at 4.18 Å)", "energy_meV_per_magnetic_atom": -8.1}, {"order": "parallel spins", "energy_meV_per_magnetic_atom": 0}, {"order": "spins opposed in all of the Ni–Ni pairs at 3.03 Å, half of the Mn2–Mn5 pairs at 3.11 Å, half of the Mn3–Ni pairs at 3.14 Å, half of the Mn2–Mn3 pairs at 3.16 Å, half of the Mn5–Ni pairs at 3.38 Å, all of the Mn3–Mn4 pairs at 4.15 Å and all of the Mn4–Mn5 pairs at 4.18 Å", "energy_meV_per_magnetic_atom": 15.1}]}, "ground_state": {"method": "r²SCAN+U", "program": "dft", "energy_above_hull_meV_per_atom": 12}, "notes_on_the_results": {"notes": ["A like structure relaxes to a lower minimum, which may have another magnetic order, so the kind of order isn't decided.", "By their coarse meshes of k-points, the list's energies can be several meV off.", "Another structure of this formula, one from the Materials Project in space group Pmc2_1, which starts out like the crystal and relaxes to a lower minimum, lies 9 meV per atom below the crystal.", "The magnetic order is undecided, since the lowest states are too close to rank with confidence. One of them has a net moment of 21.0 μB per formula unit, and the values are for another. Spins are parallel out to 3.27 Å, and opposed in all of the Mn5–Ni pairs at 3.36 Å and in all of the Mn1–Mn3 pairs at 3.38 Å. The pairs that O bridges at over 140° are Mn–O–Mn at 4.15 Å (163°) and 4.17 Å (165°), all parallel.", "This is the lowest state found from 57 collinear starts. The list's distances and energies, per Ni or Mn atom, are from rougher runs with fewer k-points, on the structure relaxed from parallel spins. With the two compared states relaxed and with the full k-points, this state lies 10.7 meV per Ni or Mn atom below parallel spins. The order that is lowest in the list ends 0.6 meV per Ni or Mn atom above this one. The gap depends on the order: in r²SCAN+U and on the same k-points, another state, with a net moment of 21.0 μB per formula unit, has a gap that is 0.16 eV narrower. The list leaves out further states, from −6.2 up.", "The electrons with a U may settle in several states, and this is the lowest that a search found in this cell."]}}